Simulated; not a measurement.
{"formula": "LiNO3", "space_group": "R-3c", "property": "relaxed structure and ground state", "method": {"name": "r²SCAN+D4", "program": "dft", "in_general": "The crystal is relaxed with density functional theory in a plane-wave PAW code, using r²SCAN+D4, with spin. That is r²SCAN, a meta-GGA functional, with the D4 correction for dispersion forces. DFT starts from a learned potential's guess (PET-MAD or PET-OMat) where that lies near the starting structure, and from the starting structure too where the guess goes far. A few collinear magnetic orders are tried wherever a moment survives, and the relaxation keeps the starting symmetry unless such an order lowers it. All this is at 0 K, for perfectly ordered crystals, without zero-point energy, spin–orbit coupling or a Hubbard U. D4 adds an attraction between pairs of atoms, whose strength goes by their elements, their numbers of neighbours and their estimated charges, and a term for triples. For many elements the pairs' strength can change abruptly with the number of neighbours, which put steps of up to 40 meV per atom in the energies of their measured crystals as we scaled the cells. Such steps turned up with Be, Na, Mg, K, Ca, Cr, Mn, Fe, Co, Ni, Rb, Sr, Tc, Ru, Pd, In, Sn, Cs, Ba, Eu, Re, Os, Tl and Pb, though seldom with some of them. Smaller ones, of up to about 7 meV per atom, also turned up with some of the other elements, most often Mo and W."}, "structure": {"cell": {"a": 4.658, "c": 14.865}, "sites": [["Li", "6b", 0, 0, 0], ["N", "6a", 0, 0, 0.25], ["O", "18e", 0.2684, 0, 0.25]], "relaxed_in": "r²SCAN+D4", "starting_structure": "a calculated one from the Materials Project", "before_relaxation": {"space_group": "R-3c", "cell": {"a": 4.655, "c": 14.836}, "sites": [["Li", "6b", 0, 0, 0], ["N", "6a", 0, 0, 0.25], ["O", "18e", 0.2702, 0, 0.25]]}}, "values": {"volume_Å3_per_atom": 9.31, "density_g_per_cm3": 2.46, "formation_energy_eV_per_atom": -1.066, "band_gap_eV": 3.67, "least_direct_gap_eV": 4.04, "magnetic_order": "none"}, "notes_on_the_results": {"notes": ["Relaxed LiNO₃: space group R-3c, 10 atoms in the primitive cell, 9.31 Å³ per atom, 2.46 g/cm³", "Neighbours: Li has 6 O at 2.12 Å [LiO₆ octahedron]. N has 3 O at 1.25 Å. O has 1 N at 1.25 Å and 2 Li at 2.12 Å. The shortest Li–Li distance is 3.66 Å.", "Formation energy: −1.066 eV per atom, from bcc Li (space group Im-3m), N₂ molecules and O₂ molecules.", "Magnetism: no moments survive from a start with parallel spins.", "Band gap (r²SCAN+D4): 3.67 eV, indirect, from a point near k = (0.24, 0.38, 1) to a point near k = (0, 0, 0.72). The least direct gap is 4.04 eV, at the zone-boundary point k = (0, 0.5, 1). Here k is in the reciprocal axes of the conventional cell."]}, "run_times": {"this_calculation": ["r²SCAN+D4 single point, 2 runs (10 atoms): 4 s (108 k-points, spin-polarised) and 4 s (448 k-points) on 4 vCPUs (AMD EPYC).", "r²SCAN+D4 relaxation (10 atoms, 108 k-points, 6 steps): 5 s on 4 vCPUs (AMD EPYC).", "r²SCAN+D4 single point with band energies, 3 runs (10 atoms, 100 k-points): from 4 s (bands at 57 k-points) to 5 s (bands at 92 k-points) on 4 vCPUs (AMD EPYC), summing to 13 s.", "Together these used 1.7 vCPU-minutes."]}}